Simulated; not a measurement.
{"step": "AlI3* → AlI2* + I*", "covered_by": "acac*, 4 in the cell, or 2.2 a nm²", "abbreviations": {"acac": "acetylacetonate, C5H7O2"}, "face": "θ-CuAl₂(001)", "about": "Part of a network of reactions for the thermal atomic layer deposition of CuAl2 on itself. The slab was cut from the crystal at rev-vdW-DF2's lattice (a = 6.044, c = 4.870 Å), and is 7.1 Å thick, with its lowest 55% of atoms held and Al outermost. In rev-vdW-DF2 it had the lowest surface energy of 29 endings of 9 low-index faces that aren't polar, each in its smallest cell, at chemical potentials midway between those of the film's equilibria with its two neighbouring solids. In rev-vdW-DF2's tests of this slab with Cl, CO and an adatom, a finer k-mesh than the energies' moved an energy of adsorption by up to 0.07 eV (5.8%), a wider cell (where the site was the same) by 0.02 eV (1.8%), and more held layers by 0.10 eV (8.0%), where the percentages are of those energies' mean size. The film is taken to be this form of the crystal, though it may grow in another, or be amorphous.", "method": "Plane-wave PAW DFT in our DFT code. rev-vdW-DF2 made the structures and vibrations, from starts that learned potentials proposed, and r²SCAN+rVV10, optB88-vdW and RPBE are single points on those structures. optB88-vdW is close kin to rev-vdW-DF2, so their agreement shows little. RPBE has no dispersion, so it binds large fragments too weakly, to the slab and to each other. A star marks what is adsorbed. Energies are electronic, with no zero-point energy unless they say so. PET-MAD ran with D3 dispersion. The slab is Al80Cu30, with its lowest 60 atoms held, in a cell of 1.83 nm² by 25 Å, with a dipole correction. Its k-mesh is 2×2 shifted for structures and 3×3 for energies, which are extrapolated from a Gaussian smearing of 0.2 eV. Each energy had a search for lower electronic states. rev-vdW-DF2's also tested for a magnet, and the other methods have spin only where it found one. In a bond or a structure the slab's atoms are marked (s) and the layer's (l), and z is from the slab's highest atom under the layer alone. Atoms count as bonded within 1.22 times the sum of their covalent radii plus 0.1 Å, and hollows of different stacking aren't told apart. Wavenumbers are with the slab held still, so by the reduced mass the stretch of a bond to one of its atoms is too low, by up to about half where that atom is much the lighter. The layer is held still too, so the stretch of a heavy atom's bond to one of its light atoms can be several times too low. The layer's copies are spectators, and whatever the equation names is added to them. Every structure has that same count, which stay whole on the slab but are arranged anew, and its energy is taken against the layer alone, as its own search arranged it, which needn't be the lowest way. What is added can squeeze the spectators into the rest of a small cell, which can cost more than on a wide face at this coverage. Only a metal atom that is added, bare or in a complex, may bond to spectators, and not if one of its ligands is their like. Any other bond to one counts as another species, and so as another step. Whether such a layer would form, or last at a process's temperature, isn't tested here. Each reactant and product is at its lowest found, in a cell of its own with the whole layer. But AlI3* was sought by landing the free molecule, so a lower form may lie behind a barrier. A path may pass through such a form, and the values still count from the given one.", "the_layer_alone_in_rev-vdW-DF2": {"copies_by_their_bonds": {"C to 1 Al; O to 1 Al; O to 2 Al": 4}}, "search": "The learned potential PET-MAD began 18 scans and 40 guesses with the bonds half made, tried tops in 80 further arrangements of the spectators, and refined the lowest. DFT tried 1 of its lowest paths, and a lower one may exist. Moves between sites, of the spectators too, are taken to be faster than the step.", "known_errors": ["Against 15 barriers of small molecules on Ru, Rh, Ir and NiAl, derived from measurements (three are those of functionals that match molecular beams, one of them RPBE), the mean absolute error was 0.41 eV (46% of the mean size) in rev-vdW-DF2, 0.50 (55%) in r²SCAN+rVV10, 0.35 (39%) in optB88-vdW and 0.16 (18%) in RPBE. On average rev-vdW-DF2 put the 7 from the gas 0.56 eV (77%) too low, the 5 splittings on the surface 0.29 eV (31%) too low and the 3 recombinations 0.28 eV (22%) too high. In rev-vdW-DF2, 29 differences between them of over 0.2 eV (0.87 on average) were 58% off, and 86% had the right sign. So rev-vdW-DF2 missed our pass mark (0.2 eV and 25%, with differences under 50% off and 85% right in sign). RPBE met it. Trends between faces are barely tested. No measured case had a halogen, a precursor or a large ligand, or was on Mo or a silicide.", "In all 26 whole reactions that were checked against tabulated enthalpies (of metal halides, carbonyls and RuO₄), all four methods put the way from the gaseous precursor to the film too far uphill, by a mean 1.6 to 1.9 eV a molecule (47% to 57% of the mean size). Their spread doesn't show this error, and how it's shared among the steps is unknown.", "That check is of clean faces. Among spectators only two values were checked, water's binding among O on Ru and CO's barrier to burning among O on Rh (with 0.44 of a layer, against the measured 0.5), and the mean absolute error was 0.18 eV (20% of the mean size) in rev-vdW-DF2, 0.33 (37%) in r²SCAN+rVV10, 0.18 (21%) in optB88-vdW and 0.27 (30%) in RPBE. These are too few for a pass.", "A lower arrangement may exist. A fragment that is no step's reactant has seldom had such a start.", "Of 161 random states and tops on covered faces, a search twice as long from another seed found one lower by over 0.1 eV for 29 (18%), by 1.12 eV at most, and only a higher one for 25. It found one for 1 of the 2 that had none.", "In 14 random cases with no spin in the narrower cells, VASP's r²SCAN+rVV10 gave the saddles' heights over their two ends within 0.008 eV of this program's on average (1.0% of their mean size), and 0.04 eV at worst."], "outcome": "The top is a saddle that was converged on DFT's forces, with a negative curvature along its mode. DFT relaxations from its two sides gave the structures before and after it. Those could stop at 0.05 eV/Å, so either may be a shelf and no true minimum.", "top_above_the_reactants_eV": {"covered": {"rev-vdW-DF2": 0.17, "r²SCAN+rVV10": 0.25, "optB88-vdW": 0.21, "RPBE": -0.24, "range": "0.49 eV, 225% of their mean size (0.08 eV without RPBE)"}, "clean": {"rev-vdW-DF2": 0.1, "r²SCAN+rVV10": 0.19, "optB88-vdW": 0.13, "RPBE": 0.25}}, "top_above_the_free_molecule_eV": {"covered": {"rev-vdW-DF2": -1.17, "r²SCAN+rVV10": -1.13, "optB88-vdW": -1.34, "RPBE": 0.56, "range": "1.90 eV, 181% of their mean size (0.21 eV without RPBE)", "signs": "differ, but only by RPBE's"}, "clean": {"rev-vdW-DF2": -2.08, "r²SCAN+rVV10": -1.95, "optB88-vdW": -2.14, "RPBE": -1.04}}, "rise_of_the_top_from_the_clean_face_eV": {"rev-vdW-DF2": 0.9, "r²SCAN+rVV10": 0.81, "optB88-vdW": 0.81, "RPBE": 1.6, "range": "0.79 eV, 77% of their mean size (0.09 eV without RPBE)", "signs": "agree"}, "entrance": "PET-MAD pressed the molecule through the layer onto the slab and lifted it off in several ways, and DFT relaxed only the highest point of the lowest one or two, with the height of its centre held and springs that keep its bonds from stretching far, which can raise it. A point whose layer then moved by over 0.8 Å is passed over, so the easiest way in may be lower. It lay 6.5 Å from the slab, and at 0.71 eV against the free molecule in rev-vdW-DF2. It was still 1.2 Å above the layer there, so that energy probably comes from bending the molecule or rearranging the layer, which weren't told apart. It may be a real cost of getting ready to bind, or may be the search's. The layer moved by up to 0.3 Å in that relaxation, so a point further in may lie higher.", "rates": {"about": "By transition-state theory, at kT/h over the highest in free energy of the top and the two sides, with no tunnelling, diffusion or count of equivalent paths. Where two fragments meet, a constant is per site, and is to be multiplied by both coverages. The adsorbate's atoms vibrate harmonically on a rigid slab, with imaginary modes and those under 50 cm⁻¹ raised to that, which understates the entropy of what is loosely bound. They leave out the layer's own vibrations and the entropy of its arrangements. The products apart have no energy here, so no rise to them is counted.", "°C": [200, 300, 400], "forward": {"rev-vdW-DF2_zero_point_change_to_the_top_eV": -0.02, "rev-vdW-DF2_prefactor_over_the_top_at_300_°C_per_s": "6.0e+12", "log10_rate_constant_per_s": {"rev-vdW-DF2": [11.2, 11.5, 11.7], "r²SCAN+rVV10": [10.3, 10.7, 11.1], "optB88-vdW": [10.7, 11.1, 11.4], "RPBE": [13.0, 13.1, 13.1], "range": [2.7, 2.4, 2.0], "range_without_RPBE": [0.9, 0.8, 0.6]}}, "from_the_gas": {"about": "Of an ideal gas that is trapped at every collision, and then either leaves or takes this step, on 15 sites a nm². It assumes a free way to where the path begins, which may be a ready hole in the layer, so the real chance may be orders of magnitude lower.", "collisions_per_site_and_s_at_10_Pa": [4000.0, 3600.0, 3400.0], "log10_chance_per_collision_if_the_way_in_is_free": {"rev-vdW-DF2": [0.0, 0.0, 0.0], "r²SCAN+rVV10": [0.0, 0.0, 0.0], "optB88-vdW": [0.0, 0.0, 0.0], "RPBE": [-13.5, -11.8, -10.5], "range": [13.5, 11.8, 10.5], "range_without_RPBE": [0.0, 0.0, 0.0]}}}, "in_rev-vdW-DF2": {"apart": {"AlI3*": "Al to 1 Al; I to 1 Al"}, "along_the_path": {"before": {"eV_against_the_top_on_the_structures_mesh": -0.14, "parting_Al1–I2_Å": 2.79, "bonded": "Al to 1 Al; I to 1 Al (×2)"}, "top": {"eV_against_the_top_on_the_structures_mesh": 0.0, "parting_Al1–I2_Å": 3.14, "bonded": "Al to 1 Al; I to 1 Al (×2)"}, "after": {"eV_against_the_top_on_the_structures_mesh": -0.43, "parting_Al1–I2_Å": 4.03, "bonded": "Al to 2 Al; I to 1 Al (×2); Al to a spectator's O"}}, "at_the_top": {"bonds_to_the_slab_Å": {"Al1–Al(s)": [2.58], "I2–Al(s)": [2.73], "I4–Al(s)": [2.89]}, "own_bonds_Å": {"Al1–I2": 3.14, "Al1–I3": 2.56, "Al1–I4": 2.72}, "bader_charge_e": -1.15, "bader_charges_e": {"Al1": 0.95, "I2": -0.7, "I3": -0.7, "I4": -0.7}, "work_function_eV": {"the_layer_alone": 3.61, "with_it": 3.9}, "wavenumbers_cm-1": "49i 29 37 43 44 59 63 68 87 104 225 361", "to_the_nearest_spectators_Å": ["Al1–O(l) 2.90", "I2–H(l) 3.09", "I2–H(l) 3.26"], "structure_Å": "Al1 0.00 0.00 2.40; I2 3.00 0.89 2.66; I3 0.13 -0.99 4.76; I4 -1.48 2.26 2.70; Al(s) 0.45 0.18 -0.13; Al(s) 3.56 0.73 -0.01; Al(s) -1.99 2.46 -0.14; O(l) -2.45 -1.47 1.90; H(l) 4.05 3.70 1.89; H(l) 5.98 -0.35 3.09"}}, "notes": ["Some of the clean face's values are from a cell of another width.", "The clean face's top is no saddle.", "Where a top lies below the reactants or the products, the barrier is only the rise to the higher of those.", "In RPBE the reactant lies above the free molecule at this structure, so barriers and rates from that state mean little there."], "doubts": ["Some of these results are doubtful; see the notes after them."], "notes_on_the_results": {"doubts": ["In rev-vdW-DF2 1 of 5 starts of AlI3* on the clean face didn't stay as they were. The lowest of those became AlI2* + I*, 0.08 eV above the given state, which may be short-lived.", "The top, with the layer, moves an atom of the slab by about 0.79 Å, so it doesn't simply lie on the face as that was cut."]}, "run_times": ["a search for a fragment's layers with the learned potential PET-MAD (250 atoms): 6,349 s on 16 vCPUs (AMD EPYC).", "anneals by molecular dynamics, and relaxations with a learned potential, and not DFT (166 atoms): 135 s on one shared H100.", "relaxations with a learned potential, and not DFT (166 atoms): 4 s on one shared H100.", "rev-vdW-DF2 relaxation of a slab in our DFT code, 5 runs (166 atoms): 133 to 448 s each on 16 vCPUs (AMD EPYC, Intel Xeon).", "rev-vdW-DF2 single point on a slab in our DFT code, with a search for lower electronic states, 4 runs (166 to 170 atoms): 58 to 449 s each on 16 vCPUs (AMD EPYC).", "a search for a fragment's poses with the learned potential PET-MAD (114 atoms): 741 s on 16 vCPUs (AMD EPYC).", "a search for a step's saddles with the learned potential PET-MAD, 2 runs (114 to 170 atoms): 907 to 2,406 s each on 16 vCPUs (AMD EPYC, Intel Xeon).", "a search for a fragment's poses among spectators with the learned potential PET-MAD (170 atoms): 2,723 s on 16 vCPUs (AMD EPYC).", "rev-vdW-DF2 search for a saddle and its ends in our DFT code, with the learned potential PET-MAD choosing the steps (170 atoms): 580 s on 16 vCPUs (AMD EPYC).", "r²SCAN+rVV10 single point on a slab in our DFT code, with a search for lower electronic states, 2 runs (166 to 170 atoms): 255 to 309 s each on 16 vCPUs (AMD EPYC).", "optB88-vdW single point on a slab in our DFT code, with a search for lower electronic states, 2 runs (166 to 170 atoms): 130 to 209 s each on 16 vCPUs (AMD EPYC, Intel Xeon).", "RPBE single point on a slab in our DFT code, with a search for lower electronic states, 2 runs (166 to 170 atoms): 102 to 105 s each on 16 vCPUs (AMD EPYC, Intel Xeon).", "rev-vdW-DF2 force constants of an adsorbate by finite differences in our DFT code (170 atoms): 1,046 s on 16 vCPUs (Intel Xeon)."]}